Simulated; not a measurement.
{"formula": "GaTiSbO6", "space_group": "P4_2nm", "property": "electronic permittivity and Born charges", "method": {"name": "HSE06 perturbation theory, with the ions held, on the structure from r²SCAN", "program": "dft", "known_error": "In our tests of HSE06 on 19 crystals without moments, the electronic permittivity was typically 2% from the measured one, and at worst 35% too low."}, "notes": ["The indices and the reflectance, at normal incidence, hold well below the gap and above the vibrations, and the polarisability is by Clausius and Mossotti's relation. A single permittivity is a mean over directions, and the single index and the reflectance follow from the mean electronic permittivity. The principal indices are listed lowest first, and the birefringence is their spread.", "Tensors have x along a and y in the plane of a and b, and a Born tensor is that of the atom at its site's listed position, with a row for each direction of the field. An element's sites are numbered in the structure's order.", "The structure's stability wasn't tested in HSE06.", "The values leave out spin–orbit coupling.", "The remaining notes are on the crystal's structure and ground state.", "The gap in r²SCAN is typically 20 to 30% too narrow, by our tests."], "values": {"electronic_permittivity": 4.54, "refractive_index": 2.13, "principal_refractive_indices": [2.083, 2.083, 2.219], "birefringence": 0.136, "reflectance_below_the_gap": 0.13, "electronic_polarisability_Å3_per_formula_unit": 12.4, "electronic_permittivity_tensor": [[4.34, 0, 0], [0, 4.34, 0], [0, 0, 4.92]], "born_charges_e": [{"site": "Ga", "mean": 3.63, "tensor": [[3.52, -0.45, 0], [-0.45, 3.52, 0], [0, 0, 3.86]]}, {"site": "Ti", "mean": 5.85, "tensor": [[5.51, -0.61, 0], [-0.61, 5.51, 0], [0, 0, 6.53]]}, {"site": "Sb", "mean": 5.24, "tensor": [[5.13, -0.65, 0], [-0.65, 5.13, 0], [0, 0, 5.46]]}, {"site": "O1", "mean": -2.51, "tensor": [[-2.37, -1.01, 0.5], [-1.01, -2.37, 0.5], [0.55, 0.55, -2.79]]}, {"site": "O2", "mean": -2.39, "tensor": [[-2.06, -0.72, -0.35], [-0.72, -2.06, -0.35], [-0.37, -0.37, -3.07]]}, {"site": "O3", "mean": -2.46, "tensor": [[-2.65, -1.29, -0.14], [-1.29, -2.65, -0.14], [-0.1, -0.1, -2.07]]}]}, "structure": {"cell": {"a": 4.601, "c": 9.058}, "sites": [["Ga", "2a", 0, 0, 0], ["Ti", "2a", 0, 0, 0.3315], ["Sb", "2a", 0, 0, 0.6673], ["O", "4c", 0.1945, 0.1945, 0.1687], ["O", "4c", 0.1947, 0.1947, 0.4989], ["O", "4c", 0.197, 0.197, 0.8333]], "relaxed_in": "r²SCAN", "starting_structure": "a calculated one from the Alexandria database"}, "ground_state": {"method": "r²SCAN", "program": "dft", "energy_above_hull_meV_per_atom": 12, "magnetic_order": "none"}, "run_times": {"this_property": ["HSE06 single point (18 atoms, 32 k-points): 19 s on 16 vCPUs (AMD EPYC).", "HSE06 DFPT permittivity and Born charges with their ground state (18 atoms, 32 k-points, further k-points of its own for the field's response): 67 s on 16 vCPUs (AMD EPYC).", "Together these used 23 vCPU-minutes."]}}